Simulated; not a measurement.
{"formula": "Fe3Si", "space_group": "Pm-3m", "property": "Bader charges", "method": {"name": "r²SCAN, with Bader's analysis of the density", "program": "our DFT code", "known_error": "In our tests on over 100 crystals, our DFT code's and VASP's mean charges of an element differed by 0.01 e in the median, and by about 0.3 e at most, in perchlorates, where our DFT code's match a calculation with all the electrons."}, "notes": ["A Bader charge is not an oxidation state: in a salt it's usually smaller, and in an alloy it also counts how the atoms share the space.", "Our own script averages the atoms' charges, and gives any maximum of the density on a bond between two like atoms of a non-metal or metalloid to those atoms.", "Electrons between the atoms, as in an electride, count as an atom's unless the density has a maximum there.", "The remaining notes are on the crystal's structure and ground state.", "r²SCAN puts the magnetic metals Cr, Fe and Co too low in energy beside many of their compounds, so one that has been made can seem unstable, most of all where that element is among its competing phases.", "r²SCAN can give a metal moments that are too large, or that the real one lacks, and can choose the wrong order."], "caution": "The crystal's structure or ground state is in some doubt; see the notes after the results.", "values": {"mean_charges_e": {"Fe": 0.13, "Si": -0.39}, "mean_basin_volumes_Å3": {"Fe": 10.9, "Si": 13.8}}, "structure": {"cell": {"a": 3.597}, "sites": [["Fe", "3c", 0, 0.5, 0.5], ["Si", "1a", 0, 0, 0]], "relaxed_in": "r²SCAN", "starting_structure": "a calculated one from the Alexandria database"}, "ground_state": {"method": "r²SCAN", "program": "our DFT code", "energy_above_hull_meV_per_atom": 14, "magnetic_order": "ferromagnetic"}, "notes_on_the_results": {"notes": ["The remaining notes are on the crystal's structure and ground state.", "The crystal's relaxation moved far from the starting structure.", "The crystal's relaxation began in space group P4/mmm with 4 atoms in the primitive cell, and ended within 0.03 Å of the higher symmetry of space group Pm-3m.", "The crystal lies 14 meV per atom above another structure of this formula, one from our own calculations in space group Pm-3n."]}, "run_times": {"this_property": ["Our DFT code, r²SCAN single point with Bader charges (4 atoms, 4,394 k-points, spin-polarised): 34 s on 4 vCPUs (AMD EPYC)."]}}